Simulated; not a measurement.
{"formula": "Y2Sc5", "space_group": "C2/m", "property": "Bader charges", "method": {"name": "r²SCAN, with Bader's analysis of the density", "program": "our DFT code", "known_error": "In our tests on over 100 crystals, our DFT code's and VASP's mean charges of an element differed by 0.01 e in the median, and by about 0.3 e at most, in perchlorates, where our DFT code's match a calculation with all the electrons."}, "notes": ["Sites are numbered by element in the order of the structure's list, and are given only where an element's atoms differ by 0.05 e or more.", "A Bader charge is not an oxidation state: in a salt it's usually smaller, and in an alloy it also counts how the atoms share the space.", "Our own script averages the atoms' charges, and gives any maximum of the density on a bond between two like atoms of a non-metal or metalloid to those atoms.", "Electrons between the atoms, as in an electride, count as an atom's unless the density has a maximum there.", "The remaining notes are on the crystal's structure and ground state.", "r²SCAN can give a metal moments that are too large, or that the real one lacks, and can choose the wrong order."], "structure": {"cell": {"a": 10.675, "b": 4.89, "c": 7.494, "beta": 97.74}, "sites": [["Y", "4i", 0.4298, 0, 0.28], ["Sc", "2a", 0, 0, 0], ["Sc", "4i", 0.1478, 0, 0.4271], ["Sc", "4i", 0.2872, 0, 0.8541]], "relaxed_in": "r²SCAN", "starting_structure": "a calculated one from the Alexandria database"}, "values": {"mean_charges_e": {"Y": 0.4, "Sc": -0.14}, "charges_of_unlike_sites_e": {"Sc1": -0.23, "Sc2": -0.11, "Sc3": -0.12}, "mean_basin_volumes_Å3": {"Y": 27.0, "Sc": 27.8}, "electrons_outside_the_atoms_per_formula_unit": 0.1}, "ground_state": {"method": "r²SCAN", "program": "our DFT code", "energy_above_hull_meV_per_atom": 94, "magnetic_order": "antiferromagnetic"}, "notes_on_the_results": {"notes": ["The density has maxima away from the nuclei, whose 0.10 electrons per formula unit belong to no atom."]}, "run_times": {"this_property": ["Our DFT code, r²SCAN single point with Bader charges (14 atoms, 240 k-points, spin-polarised): 2.0 min on 16 vCPUs (AMD EPYC)."]}}